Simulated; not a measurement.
{"formula": "HfPd2Zn2", "space_group": "C2/c", "property": "orbital make-up of the electronic states", "method": {"name": "r²SCAN, with Löwdin's projections of the states", "program": "our DFT code", "known_error": "In our tests on 61 crystals, our DFT code and VASP agreed within 0.05 eV on a centre and 1 point on a share nine times in ten, but another choice of orbitals often changes a share by 10 to 60% of itself, and typically moves a centre by 0.1 eV, or by 0.3 for an early metal's d and 0.7 for a metal's p."}, "notes": ["Our DFT code projects the states on free atoms' orbitals, made orthogonal by Löwdin's method, and our own script averages over energy, so counts and shares are approximate.", "A shell's centre is the mean energy of the middle 80% of its filled states, over all its element's atoms, and its marks are the means around their 10% and 90% points. Its count includes its share of the bonds, so a formally empty shell has one too.", "In our tests against measurement (in arXiv:1505.05245 and arXiv:2007.11150), r²SCAN put the d states of Zn and Cd 1.6 to 3.2 eV too high.", "Energies are from the Fermi level, and states are counted down to −12 eV, or −17 for Hf 5d and Zn 3d. A shell may have gaps between its marks, so its centre is a mean and needn't be a level. Weight in a distant band can pull a mark far out, and the centre too.", "Densities of states are of both spins, and are converged to about 5%, except beside narrow peaks and in dips. Those at the Fermi level are averaged over about 0.1 eV, so beside a steep edge they take in its tail.", "The rest of the states lies in shells that aren't named, such as most elements' outer s, or in no orbital, as between the atoms. Most metals' empty p shells aren't projected on, so their neighbours' counts and shares take in part of that weight.", "These states are calculated without spin–orbit coupling, which would split Hf 5d."], "values": {"filled_shells": {"Hf 5d": {"electrons_per_atom": 3.3, "centre_eV": -2.96, "lower_mark_eV": -6.4, "upper_mark_eV": -0.4}, "Pd 4d": {"electrons_per_atom": 9.3, "centre_eV": -3.82, "lower_mark_eV": -5.4, "upper_mark_eV": -2.4}, "Zn 3d": {"electrons_per_atom": 9.9, "centre_eV": -7.74, "lower_mark_eV": -8.1, "upper_mark_eV": -7.2}}, "states_at_the_fermi_level_per_eV_per_atom": 0.35, "mean_states_per_eV_per_atom_in_ranges_from_the_fermi_level": {"−1.5 to 0 eV": 0.36, "−0.3 to 0 eV": 0.35, "0 to 0.3 eV": 0.37, "0 to 1.5 eV": 0.54}, "shares_at_the_fermi_level_percent": {"Hf 5d": 42, "Pd 4d": 21, "Zn 3d": 1, "the rest": 37}, "states_at_the_fermi_level_per_eV_per_atom_of_its_element": {"Hf 5d": 0.72, "Pd 4d": 0.18, "Zn 3d": 0.008}}, "structure": {"cell": {"a": 9.956, "b": 4.72, "c": 7.099, "beta": 111.49}, "sites": [["Hf", "4e", 0, 0.1667, 0.25], ["Pd", "8f", 0.1045, 0.3287, 0.9564], ["Zn", "8f", 0.2022, 0.1867, 0.6573]], "relaxed_in": "r²SCAN", "starting_structure": "a calculated one from the Alexandria database"}, "ground_state": {"method": "r²SCAN", "program": "our DFT code", "energy_above_hull_meV_per_atom": 63, "magnetic_order": "none"}, "notes_on_the_results": {"notes": ["Within 1.5 eV of the Fermi level the density of states, per eV and atom and averaged over about 0.1 eV, is highest (0.80) at +1.45 eV. Within 1.5 eV of the Fermi level it is lowest (0.27) at −0.90 eV."]}, "run_times": {"this_property": ["Our DFT code, r²SCAN single point with density of states (10 atoms, 486 k-points, 2,560-point k-mesh for the density of states): 48 s on 16 vCPUs (AMD EPYC)."]}}